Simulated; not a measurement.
{"formula": "CsRbGa2H8", "space_group": "R-3m", "property": "electric field gradients and quadrupole couplings", "method": {"name": "r²SCAN", "program": "dft", "known_error": "In our tests on 74 crystals, 83 quadrupole couplings of various elements lay typically 10% from the measured ones, and within 25% four times in five, though small ones can be far off."}, "notes": ["The gradients are for atoms at rest. Vzz is the tensor's principal value of largest size. A coupling is the size of eQVzz/h, for the isotope's tabulated quadrupole moment Q (Stone, IAEA, INDC(NDS)-0833, 2021). A site's number counts its element's sites in the structure's order.", "Our tests had no ²H.", "The remaining notes are on the crystal's structure and ground state.", "The gap in r²SCAN is typically 20 to 30% too narrow, by our tests."], "structure": {"cell": {"a": 5.531, "c": 25.544}, "sites": [["Cs", "3a", 0, 0, 0], ["Rb", "3b", 0, 0, 0.5], ["Ga", "6c", 0, 0, 0.2478], ["H", "6c", 0, 0, 0.3102], ["H", "18h", 0.1562, 0.8438, 0.7725]], "relaxed_in": "r²SCAN", "starting_structure": "a calculated one from the Alexandria database"}, "values": {"sites": {"Cs": {"Vzz_1e21_V_per_m2": -2.14, "asymmetry": 0.0, "isotope": "133Cs", "quadrupole_coupling_size_MHz": 0.177, "highest_NQR_line_MHz": 0.038}, "Rb": {"Vzz_1e21_V_per_m2": 2.34, "asymmetry": 0.0, "isotope": "87Rb", "quadrupole_coupling_size_MHz": 7.55, "highest_NQR_line_MHz": 3.78}, "Ga": {"Vzz_1e21_V_per_m2": 1.28, "asymmetry": 0.0, "Vzz_axis": "along c (towards a neighbouring H)", "isotope": "69Ga", "quadrupole_coupling_size_MHz": 5.28, "highest_NQR_line_MHz": 2.64}, "H1": {"Vzz_1e21_V_per_m2": 0.95, "asymmetry": 0.0, "isotope": "2H", "quadrupole_coupling_size_MHz": 0.066, "highest_NQR_line_MHz": 0.049}, "H2": {"Vzz_1e21_V_per_m2": 0.97, "asymmetry": 0.0, "isotope": "2H", "quadrupole_coupling_size_MHz": 0.067, "highest_NQR_line_MHz": 0.05}}}, "ground_state": {"method": "r²SCAN", "program": "dft", "energy_above_hull_meV_per_atom": 10, "magnetic_order": "none"}, "notes_on_the_results": {"notes": ["By Löwdin's projections, Ga's p orbital along the axis of Vzz holds 0.71 electrons, and the two across it 0.74 each on average. These counts move charge from anions to cations, so they compare only between sites with like neighbours, and to about 0.03 electron. In our tests an imbalance of under 0.2 electron followed the gradient poorly."]}, "run_times": {"this_property": ["r²SCAN single point with electric field gradients (12 atoms, 196 k-points): 4 s on 4 vCPUs (AMD EPYC).", "r²SCAN single point (12 atoms, 196 k-points): 7 s on 4 vCPUs (AMD EPYC).", "Together these used 44 vCPU-seconds."]}}